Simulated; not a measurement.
{"formula": "C5H8FNO2", "space_group": "P2_12_12_1", "property": "relaxed structure and formation energy", "method": {"name": "r²SCAN+rVV10", "program": "dft", "known_error": "On molecular and organic crystals with hydrogen in our tests, none with a Hubbard U, it put 14 formation energies 0.1 eV per atom below their measured enthalpies, and made volumes 5% too small, on average. Its competing phases and elements may have used any of our builds. Put on one zero, their energies agreed within 0.13 meV per atom in nine of ten, but about one magnetic run in fifty ended in another state."}, "notes": ["A learned potential took the relaxation's first steps, and DFT finished it. No distortion of lower symmetry was looked for, except any that an order of spins or orbitals brings, so the crystal may be unstable against one.", "The hull is built from a list of measured and predicted phases of these elements, in the same method. Most of those were relaxed by a learned potential and then loosely by DFT, which in a few left the potential's cell as it was.", "The formation energy leaves out zero-point energy, which matters with so much hydrogen, and in our tests those of compounds rich in N–H bonds lay 0.06 to 0.19 eV per atom below their measured enthalpies.", "The cohesive energy is relative to free atoms, and not to free molecules.", "An organic compound can lie far above the hull and still keep, since its bonds change only over high barriers.", "The groups are judged by their atoms' distances, and leave out bonds to metals.", "A label such as C1 counts that element's sites, in the structure's order.", "The formation energy is relative to graphite, H₂ molecules, O₂ molecules, N₂ molecules and F₂ molecules.", "Our list of phases has no other structure of this formula, so none was compared.", "In a crystal of molecules, the gap in r²SCAN+rVV10 was typically 35 to 45% narrower than by G₀W₀ in our tests."], "structure": {"cell": {"a": 7.422, "b": 8.387, "c": 8.634}, "sites": [["C", "4a", 0.0075, 0.2254, 0.0854], ["C", "4a", 0.0992, 0.754, 0.2664], ["C", "4a", 0.1012, 0.1578, 0.6885], ["C", "4a", 0.1551, 0.3065, 0.6017], ["C", "4a", 0.2056, 0.6134, 0.2024], ["H", "4a", -0.009, 0.1848, 0.7674], ["H", "4a", 0.0032, 0.7964, 0.1799], ["H", "4a", 0.0419, 0.3816, 0.568], ["H", "4a", 0.0676, 0.0587, 0.6124], ["H", "4a", 0.1232, 0.5308, 0.1355], ["H", "4a", 0.1809, 0.989, 0.24], ["H", "4a", 0.226, 0.1019, 0.9008], ["H", "4a", 0.2273, 0.4504, 0.7964], ["O", "4a", -0.009, 0.8326, 0.5141], ["O", "4a", 0.0919, 0.0942, 0.0783], ["N", "4a", 0.2365, 0.8851, 0.2848], ["F", "4a", 0.2414, 0.2594, 0.4612]], "relaxed_in": "r²SCAN+rVV10", "before_relaxation": {"source": "a measured one from the Crystallography Open Database", "space_group": "P2_12_12_1", "cell": {"a": 7.653, "b": 8.413, "c": 8.629}, "sites": [["C", "4a", 0.0019, 0.2239, 0.0854], ["C", "4a", 0.1026, 0.751, 0.2655], ["C", "4a", 0.1078, 0.1573, 0.6867], ["C", "4a", 0.1571, 0.3087, 0.603], ["C", "4a", 0.2097, 0.6117, 0.2053], ["H", "4a", 0.011, 0.178, 0.753], ["H", "4a", 0.02, 0.787, 0.183], ["H", "4a", 0.056, 0.371, 0.576], ["H", "4a", 0.084, 0.073, 0.613], ["H", "4a", 0.142, 0.54, 0.147], ["H", "4a", 0.186, 0.975, 0.244], ["H", "4a", 0.231, 0.105, 0.885], ["H", "4a", 0.233, 0.44, 0.792], ["O", "4a", 0.0018, 0.83, 0.514], ["O", "4a", 0.0881, 0.0958, 0.0796], ["N", "4a", 0.2338, 0.8837, 0.2838], ["F", "4a", 0.2411, 0.2653, 0.4621]]}}, "values": {"formation_energy_eV_per_atom": -0.516, "energy_above_hull_meV_per_atom": 201, "cohesive_energy_eV_per_atom": 4.55, "band_gap_eV": 5.6, "gap_is_direct": true, "least_direct_gap_eV": 5.6, "density_g_per_cm3": 1.65, "volume_Å3_per_atom": 7.9, "magnetic_order": "none", "covalent_groups_of_non_metals_per_formula_unit": {"C5H8FNO2": 1}, "dimensions_of_bonding": 0, "is_polar": false, "nearest_neighbours_Å": {"H–N": 1.04, "C–H": 1.09, "C–O": 1.24, "C–F": 1.43}, "neighbours": {"C1": "2 O at 1.24 and 1.27 Å (126° apart) and 1 C at 1.52 Å", "C2": "1 H at 1.09 Å, 1 N at 1.51 Å and 2 C at 1.52 Å", "C3": "2 H at 1.09 Å (111° apart), 1 N at 1.51 Å and 1 C at 1.51 Å (N–C–C 105°)", "C4": "1 H at 1.09 Å, 1 F at 1.43 Å and 2 C at 1.51 Å", "C5": "2 H at 1.09 Å (110° apart) and 2 C at 1.51 and 1.52 Å (C–C–C 103°)", "H1, H2, H3, H4, H5 and H8": "1 C at 1.09 Å", "H6 and H7": "1 N at 1.04 to 1.05 Å, facing 1 O at 1.78 to 1.83 Å (N–H···O 149 to 162°)", "O1 and O2": "1 C at 1.24 to 1.27 Å", "N": "2 H at 1.04 and 1.05 Å (112° apart) and 2 C at 1.51 Å (C–N–C 108°)", "F": "1 C at 1.43 Å"}, "lowest_mixture_of_other_formulas": [{"formula": "H2O", "space_group": "R-3", "share_of_atoms": 0.353, "formation_energy_eV_per_atom": -1.067, "structure_is_from": "the Materials Project"}, {"formula": "NH4F", "space_group": "P-43m", "share_of_atoms": 0.353, "formation_energy_eV_per_atom": -0.962, "structure_is_from": "our own calculations"}, {"formula": "C", "share_of_atoms": 0.294}], "energy_above_that_mixture_meV_per_atom": 201}, "measured": ["Measured at 100 K: a = 7.653 Å, b = 8.413 Å and c = 8.629 Å (Acta Crystallographica E, 2012; COD 2235869). The relaxed volume is 3.3% smaller. In the measured cell, the relaxed fractional coordinates put every atom but H within 0.09 Å of its measured place, and every H within 0.21 Å. A measured place of H is often rough, above all where it was found with X-rays, which hardly see H and put it too near the atom that it is bonded to.", "Measured: volume 8.17 Å³/atom (100 K, diffraction)."], "notes_on_the_results": {"notes": ["The strongest bonds, judged by their lengths, form separate C₅H₈O₂NF groups, and the shortest contact between those is H–O at 1.78 Å. Between atoms other than H it is O–N at 2.72 Å.", "The NH₄F in the mixture lies 11 meV per atom below a measured form, which is in space group P6_3mc (COD 2107259).", "No moments survive from a start with parallel spins.", "The band gap is direct, at Γ."]}, "run_times": {"relaxation_and_ground_state": ["The learned potential PET-MAD, first guess at the structure, which DFT may not use (68 atoms): 29 s on 4 vCPUs (AMD EPYC).", "r²SCAN+rVV10 single point (68 atoms, 3×3×3 k-mesh, spin-polarised): 19 s on 16 vCPUs (Intel Xeon).", "r²SCAN+rVV10 relaxation, 2 runs (68 atoms): 23 s (72 k-points, 2 steps) and 41 s (3×3×3 k-mesh, 12 steps) on 16 vCPUs (AMD EPYC).", "r²SCAN+rVV10 single point with band energies, 2 runs (68 atoms, 3×3×3 k-mesh): 10 s (bands at 4 k-points) and 24 s (bands at 39 k-points) on 16 vCPUs (AMD EPYC).", "Together these used 33 vCPU-minutes."]}}